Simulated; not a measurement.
{"formula": "SnBr2", "space_group": "Pnma", "property": "infrared spectrum", "method": {"name": "r²SCAN+rVV10, from the harmonic vibrations at Γ and the Born charges, with the response to a field in r²SCAN", "program": "dft", "known_error": "In our tests of r²SCAN on 200 measured infrared and Raman lines of 41 crystals, half of the frequencies were within 1.6% and nine in ten within 7%, soft ones worst, but no intensity was compared with a measurement."}, "notes": ["By symmetry, the optical modes are 6Ag + 3B1g + 6B2g + 3B3g, seen in Raman spectra alone; 5B1u + 2B2u + 5B3u, seen in infrared spectra alone; and 3Au, seen in neither.", "Only a few kinds of bond are examined in naming a mode's motion, so it may also stretch others.", "The lines are at their harmonic, transverse frequencies. Stability away from Γ wasn't calculated. Intensities are areas, averaged over directions and for a mole of the formula as it's written. A relative one has the largest as 100, and is null where symmetry forbids the line. Brackets give the direction of the field that is absorbed. Only the main shares of the kinetic energy are given.", "The values leave out spin–orbit coupling.", "The remaining notes are on the crystal's structure and ground state.", "The gap of a halide in r²SCAN+rVV10 is typically 25 to 35% too narrow, by our tests."], "structure": {"cell": {"a": 8.574, "b": 4.181, "c": 10.433}, "sites": [["Sn", "4c", 0.1246, 0.25, 0.1684], ["Br", "4c", 0.0118, 0.25, 0.6799], ["Br", "4c", 0.3334, 0.25, 0.4483]], "relaxed_in": "r²SCAN+rVV10", "starting_structure": "a calculated one from the Materials Project"}, "values": {"infrared_active_lines": 12, "strongest_line_cm-1": 50, "its_intensity_km_per_mol": 244, "total_intensity_km_per_mol": 571, "highest_polar_longitudinal_frequency_cm-1": 185, "lines": [{"frequency_cm-1": 26, "symmetry": "Au", "relative_intensity": null, "raman_active": false, "kinetic_energy": "Sn 74%, Br 26%"}, {"frequency_cm-1": 28, "symmetry": "B1g", "relative_intensity": null, "raman_active": true, "kinetic_energy": "Sn 94%"}, {"frequency_cm-1": 34, "symmetry": "B3g", "relative_intensity": null, "raman_active": true, "kinetic_energy": "Sn 93%"}, {"frequency_cm-1": 39, "symmetry": "Ag", "relative_intensity": null, "raman_active": true, "kinetic_energy": "Sn 55%, Br 45%"}, {"frequency_cm-1": 43, "symmetry": "B3u (∥ a)", "relative_intensity": 3, "raman_active": false, "kinetic_energy": "Br 51%, Sn 49%"}, {"frequency_cm-1": 47, "symmetry": "B1u (∥ c)", "relative_intensity": 20, "raman_active": false, "kinetic_energy": "Sn 59%, Br 41%"}, {"frequency_cm-1": 48, "symmetry": "B2g", "relative_intensity": null, "raman_active": true, "kinetic_energy": "Br 73%, Sn 27%"}, {"frequency_cm-1": 50, "symmetry": "B2u (∥ b)", "relative_intensity": 100, "raman_active": false, "kinetic_energy": "Sn 57%, Br 43%", "motion": "stretches Sn–Br"}, {"frequency_cm-1": 58, "symmetry": "Ag", "relative_intensity": null, "raman_active": true, "kinetic_energy": "Br 68%, Sn 32%"}, {"frequency_cm-1": 60, "symmetry": "B2g", "relative_intensity": null, "raman_active": true, "kinetic_energy": "Br 68%, Sn 32%"}, {"frequency_cm-1": 62, "symmetry": "Au", "relative_intensity": null, "raman_active": false, "kinetic_energy": "Br 76%, Sn 24%", "motion": "stretches Sn–Br"}, {"frequency_cm-1": 67, "symmetry": "B1u (∥ c)", "relative_intensity": 0, "raman_active": false, "kinetic_energy": "Br 89%"}, {"frequency_cm-1": 78, "symmetry": "Ag", "relative_intensity": null, "raman_active": true, "kinetic_energy": "Sn 52%, Br 48%"}, {"frequency_cm-1": 79, "symmetry": "B3u (∥ a)", "relative_intensity": 7, "raman_active": false, "kinetic_energy": "Br 77%, Sn 23%"}, {"frequency_cm-1": 84, "symmetry": "B1g", "relative_intensity": null, "raman_active": true, "kinetic_energy": "Br 95%", "motion": "stretches Sn–Br"}, {"frequency_cm-1": 87, "symmetry": "B3g", "relative_intensity": null, "raman_active": true, "kinetic_energy": "Br 96%", "motion": "stretches Sn–Br"}, {"frequency_cm-1": 92, "symmetry": "B1g", "relative_intensity": null, "raman_active": true, "kinetic_energy": "Br 99%"}, {"frequency_cm-1": 97, "symmetry": "B2g", "relative_intensity": null, "raman_active": true, "kinetic_energy": "Sn 56%, Br 44%"}, {"frequency_cm-1": 98, "symmetry": "Au", "relative_intensity": null, "raman_active": false, "kinetic_energy": "Br 98%"}, {"frequency_cm-1": 98, "symmetry": "B3g", "relative_intensity": null, "raman_active": true, "kinetic_energy": "Br 96%"}, {"frequency_cm-1": 99, "symmetry": "B2u (∥ b)", "relative_intensity": 9, "raman_active": false, "kinetic_energy": "Br 100%"}, {"frequency_cm-1": 104, "symmetry": "Ag", "relative_intensity": null, "raman_active": true, "kinetic_energy": "Br 92%"}, {"frequency_cm-1": 106, "symmetry": "B1u (∥ c)", "relative_intensity": 22, "raman_active": false, "kinetic_energy": "Br 80%, Sn 20%", "motion": "stretches Sn–Br"}, {"frequency_cm-1": 109, "symmetry": "B3u (∥ a)", "relative_intensity": 3, "raman_active": false, "kinetic_energy": "Br 93%"}, {"frequency_cm-1": 112, "symmetry": "B2g", "relative_intensity": null, "raman_active": true, "kinetic_energy": "Br 95%", "motion": "stretches Sn–Br"}, {"frequency_cm-1": 117, "symmetry": "B1u (∥ c)", "relative_intensity": 37, "raman_active": false, "kinetic_energy": "Br 74%, Sn 26%", "motion": "stretches Sn–Br"}, {"frequency_cm-1": 135, "symmetry": "Ag", "relative_intensity": null, "raman_active": true, "kinetic_energy": "Br 68%, Sn 32%", "motion": "stretches Sn–Br"}, {"frequency_cm-1": 143, "symmetry": "B3u (∥ a)", "relative_intensity": 7, "raman_active": false, "kinetic_energy": "Sn 50%, Br 50%", "motion": "stretches Sn–Br"}, {"frequency_cm-1": 145, "symmetry": "Ag", "relative_intensity": null, "raman_active": true, "kinetic_energy": "Br 80%, Sn 20%", "motion": "stretches Sn–Br"}, {"frequency_cm-1": 155, "symmetry": "B2g", "relative_intensity": null, "raman_active": true, "kinetic_energy": "Br 66%, Sn 34%", "motion": "stretches Sn–Br"}, {"frequency_cm-1": 158, "symmetry": "B3u (∥ a)", "relative_intensity": 25, "raman_active": false, "kinetic_energy": "Br 72%, Sn 28%", "motion": "stretches Sn–Br"}, {"frequency_cm-1": 165, "symmetry": "B2g", "relative_intensity": null, "raman_active": true, "kinetic_energy": "Br 53%, Sn 47%", "motion": "stretches Sn–Br"}, {"frequency_cm-1": 179, "symmetry": "B1u (∥ c)", "relative_intensity": 0, "raman_active": false, "kinetic_energy": "Br 59%, Sn 41%", "motion": "stretches Sn–Br"}]}, "ground_state": {"method": "r²SCAN+rVV10", "program": "dft", "energy_above_hull_meV_per_atom": 0, "magnetic_order": "none"}, "notes_on_the_results": {"notes": ["The Born charges, as means over directions and each element's atoms, are 3.47 for Sn and −1.74 for Br. A line's dipole needn't follow from the mean Born charges, since their principal values run from 2.39 to 4.22 for Sn and from −2.77 to −0.61 for Br."]}, "run_times": {"this_property": ["r²SCAN+rVV10 finite-difference Γ-point phonons with their ground state (12 atoms, 40 k-points): 40 s on 16 vCPUs (AMD EPYC).", "r²SCAN DFPT permittivity and Born charges with their ground state (12 atoms, 40 k-points, further k-points of its own for the field's response): 18 s on 16 vCPUs (AMD EPYC).", "Together these used 15 vCPU-minutes."]}}